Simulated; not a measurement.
{"formula": "MnAuTe2", "space_group": "P2_1/m", "property": "Mössbauer parameters", "of": {"nucleus": "197Au"}, "method": {"name": "r²SCAN+rVV10", "program": "dft", "known_error": "Those of linear gold(I) were 11 to 38% too small, and those of square-planar gold(III) up to 1.9 mm/s off, most of all where the measured one is near zero. These runs use the DFT code's usual PAW data, as the ground state did."}, "notes": ["The hyperfine field rests on the calculated magnetic order, leaves out its orbital and dipolar parts, which can be as large, and isn't given as a value. It has hardly been tested at this nucleus, and may be several times off.", "Spin–orbit coupling is left out, which can move the gradients at and beside Au and Te. In our tests it moved some heavy elements' by next to nothing, and Bi's in Bi₂Se₃ by over half.", "The gradients are those of the magnetic state, whose order, uneven filling of the orbitals or slight distortion can give a site a gradient or an asymmetry that the structure's symmetry forbids.", "The remaining notes are on the crystal's structure and ground state.", "r²SCAN+rVV10 can give a metal moments that are too large, or that the real one lacks, and can choose the wrong order."], "values": {"sites": {"Au": {"isomer_shift_mm_per_s": null, "quadrupole_splitting_mm_per_s": -3.63, "Vzz_1e21_V_per_m2": -34.0, "asymmetry": 0.2, "Vzz_axis": "towards a neighbouring Te", "contact_hyperfine_field_T": null}}}, "structure": {"cell": {"a": 6.873, "b": 4.008, "c": 8.56, "beta": 108.59}, "sites": [["Mn", "2e", 0.2441, 0.25, 0.0096], ["Au", "2e", 0.8334, 0.25, 0.495], ["Te", "2e", 0.6628, 0.25, 0.1779], ["Te", "2e", 0.8467, 0.25, 0.8019]], "relaxed_in": "r²SCAN+rVV10", "starting_structure": "a calculated one from the Alexandria database"}, "ground_state": {"method": "r²SCAN+rVV10", "program": "dft", "energy_above_hull_meV_per_atom": 108, "magnetic_order": "antiferromagnetic"}, "notes_on_the_results": {"notes": ["The parameters are for atoms at rest. Velocities are for the γ ray of 77.3 keV. The splitting has the sign of eQVzz, for the ground level's tabulated quadrupole moment Q of +547 mb (Stone, IAEA, INDC(NDS)-0833, 2021).", "At Au the isomer shift comes out as +1.62 mm/s.", "At Au the calculation gives a contact hyperfine field of size 10.1 T.", "By Löwdin's projections in the DFT code, Au's d orbitals hold 9.77 electrons, and dxy + dx²−y² − (dxz + dyz)/2 − dz² is +0.15, with z along the axis of Vzz. These counts move charge from anions to cations, so they compare only between sites with like neighbours, and to about 0.03 electron. A positive imbalance makes Vzz more positive, but uneven p orbitals, which aren't counted, often outweigh it.", "The isomer shift is against a source in Pt, from the density at the nucleus by a straight line that is fitted to the measured shifts of 12 sites. It misses those by nearly a fifth of their range, so the shift isn't given as a value."]}, "run_times": {"this_property": ["r²SCAN+rVV10 single point with electric field gradients (16 atoms, 420 k-points, spin-polarised): 2.3 min on 16 vCPUs (Intel Xeon).", "r²SCAN+rVV10 single point with electric field gradients on a coarser k-mesh as a check (16 atoms, 192 k-points, spin-polarised): 38 s on 16 vCPUs (Intel Xeon).", "r²SCAN+rVV10 single point (16 atoms, 192 k-points, spin-polarised): 2.5 min on 16 vCPUs (Intel Xeon).", "Together these used 87 vCPU-minutes."]}}